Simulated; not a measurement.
{"formula": "Ce6PuO12", "space_group": "R-3", "property": "relaxed structure and formation energy", "method": {"name": "r²SCAN+U (U = 1 eV on Ce)", "program": "dft", "known_error": "On oxides and halides of Ce and uranium in our tests, it missed measured formation enthalpies by 0.04 eV per atom on average."}, "notes": ["A learned potential took the relaxation's first steps, and DFT finished it. No distortion of lower symmetry was looked for, except any that an order of spins or orbitals brings, so the crystal may be unstable against one.", "The values with spin–orbit coupling rest on a further run, with no atom moved and the spins started along c. All the others leave it out.", "The hull is built from a list of measured and predicted phases of these elements, in the same method. Most of those were relaxed by a learned potential and then loosely by DFT, which in a few left the potential's cell as it was.", "The energies of the metals with a U, and of O₂, F₂ and Cl₂, each have a shift that is fitted to measured formation enthalpies.", "The density takes Pu's mass number as 244.", "The states at the Fermi level are averaged over about 0.1 eV.", "A label such as O1 counts that element's sites, in the structure's order.", "Our list of phases has no other structure of this formula, so none was compared.", "A partly filled 5f shell has several states in r²SCAN, and a calculation can end in one that is up to 0.1 eV per atom above the lowest, with another gap and another ranking of the magnetic orders.", "The moments on plutonium are the spins alone, without the orbital moment, which opposes the spin and is usually as large or larger. The real moments on plutonium, and their order, may be quite different, or they may vanish.", "Plutonium has no stable isotope, so this crystal is radioactive.", "The electrons with a U may settle in several states, and this is the lowest that a search found in this cell. The moment on Ce is the spin alone, without the orbital moment, which opposes the spin and is usually larger.", "The formation energy isn't corrected for spin–orbit coupling.", "r²SCAN+U can choose the wrong magnetic order, or give one to a crystal that really has none."], "caution": "Some of these results are doubtful; see the notes after them.", "structure": {"cell": {"a": 10.341, "c": 9.61}, "sites": [["Ce", "18f", 0.0467, 0.255, 0.6529], ["Pu", "3a", 0, 0, 0], ["O", "18f", 0.035, 0.221, 0.3982], ["O", "18f", 0.0385, 0.2092, 0.8946]], "relaxed_in": "r²SCAN+U (U = 1 eV on Ce)", "before_relaxation": {"source": "a calculated one from the Alexandria database", "space_group": "R-3", "cell": {"a": 10.325, "c": 9.593}, "sites": [["Ce", "18f", 0.0477, 0.2559, 0.6539], ["Pu", "3a", 0, 0, 0], ["O", "18f", 0.0352, 0.2207, 0.3983], ["O", "18f", 0.0376, 0.2129, 0.8937]]}}, "values": {"formation_energy_eV_per_atom": -3.801, "energy_above_hull_meV_per_atom": 0, "band_gap_eV": 0.0, "states_at_fermi_level_per_eV_per_atom": 1.36, "unenhanced_sommerfeld_coefficient_mJ_per_K2_per_mol_of_atoms": 3.21, "density_g_per_cm3": 7.15, "volume_Å3_per_atom": 15.61, "magnetic_order": "ferromagnetic", "kind_of_order_is_decided_in_this_method": false, "net_moment_μB_per_formula_unit": 8.0, "band_gap_with_spin_orbit_eV": 0.0, "states_at_fermi_level_with_spin_orbit_per_eV_per_atom": 1.36, "dimensions_of_bonding": 3, "is_polar": false, "nearest_neighbours_Å": {"Pu–O": 2.24, "Ce–O": 2.3}, "neighbours": {"Ce": "7 O at 2.30 to 2.63 Å", "Pu": "6 O at 2.24 Å [PuO₆ octahedron, angles 79 to 101°]", "O1": "4 Ce (1 at 2.30, 2 at 2.39 and 1 at 2.47 Å)", "O2": "1 Pu at 2.24 Å and 3 Ce (1 at 2.36, 1 at 2.37 and 1 at 2.63 Å)"}, "shortest_distances_of_other_pairs_Å": {"Ce–Ce": 3.76, "Ce–Pu": 3.78}, "lowest_mixture_of_other_formulas": [{"formula": "Ce7O12", "space_group": "R-3", "share_of_atoms": 0.667, "formation_energy_eV_per_atom": -3.819, "structure_is_from": "the Materials Project"}, {"formula": "Ce4Pu3O12", "space_group": "P-1", "share_of_atoms": 0.333, "formation_energy_eV_per_atom": -3.748, "structure_is_by_analogy": true}], "energy_above_that_mixture_meV_per_atom": -6}, "notes_on_the_results": {"notes": ["Through its 7 O, Ce shares edges with 8 Ce and 1 Pu, and corners with 2 Ce and 1 Pu. Through its 6 O, Pu shares edges with 6 Ce, and corners with 6 Ce.", "The formation energy is relative to Ce's fitted energy, distorted δ-Pu (not its usual form, antiferromagnetic in r²SCAN, unlike the real metal) and O₂'s fitted energy.", "The relaxed crystal is itself among the listed phases, one from Alexandria.", "The magnetic order is undecided, since the lowest states are too close to rank with confidence.", "Occupations of the f shells' natural orbitals, out of 1 for each spin, with U = 1 eV on Ce: Ce, majority 0.66, 0.07, 0.04, 0.03, 0.02 × 3 and minority 0.06, 0.03, 0.02 × 4, 0.01.", "Any gap is under 0.05 eV. Its Fermi level lies less than 0.1 eV below a gap of about 0.5 eV, with 2 holes between them for every 19 atoms. r²SCAN puts the filled 5f levels of plutonium too high and the empty ones too low, which can close a gap, and then makes its magnetic order unreliable. Such salts are usually insulators, so the real crystal may well have a gap."]}, "run_times": {"relaxation_and_ground_state": ["The learned potential PET-OMat, first guess at the structure, which DFT may not use (19 atoms): 8 s on 4 vCPUs (Intel Xeon).", "r²SCAN+U single point, 5 runs (19 atoms, spin-polarised): from 52 s (3×3×3 k-mesh, light settings) to 3.2 min (54 k-points) on 4 vCPUs, summing to 9.6 min.", "r²SCAN+U single point, 22 runs (spin-polarised): from 23 s to 9.1 min (both of those: 19 atoms, 81 k-points, light settings) on 16 vCPUs, summing to 59 min.", "r²SCAN+U single point (19 atoms, 360 k-points, spin-polarised): 34 min on 32 vCPUs (Intel Xeon).", "r²SCAN+U search for the lowest filling of the orbitals, 2 runs (19 atoms, 3×3×3 k-mesh, spin-polarised, light settings): 93 s to 2.4 min each on 4 vCPUs (Intel Xeon).", "r²SCAN+U relaxation (19 atoms, 162 k-points, spin-polarised, 7 steps): 4.0 min on 16 vCPUs (AMD EPYC).", "r²SCAN+U relaxation (19 atoms, 162 k-points, spin-polarised, 4 steps): 24 min on 32 vCPUs (AMD EPYC).", "r²SCAN+U relaxation, with its SCF unconverged (19 atoms, 162 k-points, spin-polarised): 6.3 min on 16 vCPUs (AMD EPYC).", "r²SCAN+U single point, with its SCF unconverged (19 atoms, 360 k-points, spin-polarised): 12 min on 16 vCPUs (AMD EPYC).", "r²SCAN+U single point with band energies, 2 runs (19 atoms, 320 k-points, spin-polarised): 2.5 min (bands at 138 k-points) and 2.9 min (bands at 42 k-points) on 16 vCPUs (AMD EPYC).", "r²SCAN+U single point with density of states (19 atoms, 81 k-points, 648-point k-mesh for the density of states, spin-polarised): 70 s on 16 vCPUs (AMD EPYC).", "r²SCAN+U+SOC single point with density of states (19 atoms, 81 k-points, 648-point k-mesh for the density of states): 9.8 min on 16 vCPUs (AMD EPYC).", "Together these used 58 vCPU-hours."]}}